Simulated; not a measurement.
{"material": "ZrO2 with Si on 6.25% of the cation sites, as a (001) film at -3% biaxial strain", "wanted": "its permittivity, stiffness and piezoelectric constants", "series": ["Fluorite oxides with 2 Si on cation sites, in a cell of 32 formula units, as a (001) film at -3% strain: the host changes", "ZrO2 with 2 Si on cation sites, in a cell of 32 formula units, as a (001) film: the strain changes", "ZrO2 with 2 X on cation sites, in a cell of 32 formula units, as a (001) film at -3% strain: the element X changes"], "method": "Plane-wave PAW DFT in our DFT code, at 0 K, in a neutral periodic cell of 32 formula units, Zr30Si2O64, with a smooth cutoff centred at 570 eV (510 in HSE06). Structures were searched with the learned potential PET-MAD, and relaxed on the forces of r²SCAN+rVV10. The cations are in one fixed quasi-random arrangement. The search for the tetragonal phase leans against forms in which Hf and Zr lose their eighth bond, so such a form can lie lower. The film is a bulk cell with no surfaces, whose plane is held at this strain from the same composition's stress-free polar phase (positive is tensile). It can stretch and shear out of that plane. The other phases are clamped to that plane, each in the lowest of the orientations that fit it best. One that wasn't found may last in an orientation that fits less well. Values in r²SCAN, PBEsol and LDA are each relaxed again in that functional, on its own lattice. Gaps are between the last filled and the first empty level on four k-points that include Γ, after a search for lower electronic states, and HSE06's are on the r²SCAN+rVV10 structures. Optical permittivities and Born charges are by perturbation theory, on k-points that our DFT code refines. The ions' harmonic response, the stiffness and the Berry phases are by finite differences on the k-point (¼, ¼, ¼).", "definitions": "Permittivities are relative and at fixed strain, stiffnesses are at fixed field, and piezoelectric constants are the proper ones. All are those of one domain, with no part from moving walls, hopping defects or a change of phase. Axes 1, 2 and 3 are x, y and z, which lie along or near each cell's a, b and c. In the polar phase a is the long axis, and c points along the polarisation as counted from the fluorite structure. The tetragonal phase has a cell like the fluorite's, and its fourfold axis is that of its largest shift, which is usually a. d33f is along the normal of the film, with the plane across it clamped. A mean is a third of the trace. Stiffnesses are the slopes of the stress in the strained state, and C13 is that of σ3. The effective polar frequency is that at which one vibration with all the Born charges' strength would give the ions' part of the permittivity. The shifts are means along axis 3, for a field or a strain along it, and linearity is tested only there. Coordinations are Hoppe's effective ones.", "known_errors": ["Mean errors of r²SCAN+rVV10 against measurements at room temperature, with marks that were set beforehand: monoclinic and polar fluorites' static permittivity, 17% on 4 values (mark 25%); bulk yttria-stabilised zirconia's static permittivity, 21% on 4 values (mark 20%) and 44% on 1 change with doping, which misses; doped tetragonal and cubic films' static permittivity, 41% on 6 values (mark 25%), which misses; yttria-stabilised zirconia's optical permittivity, 9% on 1 value (mark 10%).", "For HfO2 and its alloys alone, the sizes were off by these amounts: static permittivity −31 to +145% (8 values).", "For ZrO2 and its alloys alone, the sizes were off by these amounts: static permittivity −11 to +27% (6 values); optical permittivity +9% (1 value).", "Laboratories differ by up to about half on these permittivities. Stiffnesses, piezoelectric constants, strained films and uncompensated vacancies weren't checked against measurements.", "Against denser k-meshes, in one or two doped cells, the semilocal permittivities, stiffnesses and e33 moved by 0.2% at most, and the shears' e by under 2%, but the one k-point splits tetragonal HfO2's two equal principal values by up to 6%.", "In 16 polar cells VASP, along our DFT code's patterns of shifts, differed on average by 2.9% in the ions' part of ε33, 3.7% in e33 and 0.6% in C33.", "In 3 doped hafnias, the standard deviation between two or three quasi-random arrangements was 0 to 2% in the monoclinic phase's mean static permittivity, 1 to 5% in the polar one's, 18 to 39% in the tetragonal one's and 7 to 43% in e33.", "In 5 doped zirconias, the standard deviation between two or three quasi-random arrangements was 0 to 1% in the monoclinic phase's mean static permittivity, 1 to 10% in the polar one's, 2 to 7% in the tetragonal one's and 3 to 32% in e33."], "doubts": ["Some of these results are doubtful; see the notes after them."], "phases": {"polar orthorhombic (Pca2₁)": {"mean_static_permittivity": {"r²SCAN+rVV10": 23.4, "r²SCAN": 24.4, "PBEsol": 24.4, "LDA": 23.0}, "static_permittivity_normal_to_the_film": {"r²SCAN+rVV10": 27.4, "r²SCAN": 28.3, "PBEsol": 28.1, "LDA": 26.4}, "static_permittivity_11_22_33": {"r²SCAN+rVV10": [20.0, 22.8, 27.4], "r²SCAN": [21.0, 24.0, 28.3], "PBEsol": [20.9, 24.2, 28.1], "LDA": [19.6, 22.9, 26.4]}, "mean_optical_permittivity": {"r²SCAN+rVV10": 4.99, "r²SCAN": 4.97, "PBEsol": 5.44, "LDA": 5.43}, "e33_C_per_m2": {"r²SCAN+rVV10": 0.01, "r²SCAN": 0.32, "PBEsol": 0.09, "LDA": -0.4}, "e31_C_per_m2": {"r²SCAN+rVV10": -0.57, "r²SCAN": -0.71, "PBEsol": -0.48, "LDA": -0.33}, "e32_C_per_m2": {"r²SCAN+rVV10": -1.96, "r²SCAN": -1.9, "PBEsol": -1.86, "LDA": -1.87}, "e15_C_per_m2": {"r²SCAN+rVV10": 0.08, "r²SCAN": 0.1, "PBEsol": 0.08, "LDA": 0.11}, "e24_C_per_m2": {"r²SCAN+rVV10": 0.89, "r²SCAN": 0.94, "PBEsol": 0.93, "LDA": 0.93}, "d33f_pm_per_V": {"r²SCAN+rVV10": 0.01, "r²SCAN": 0.96, "PBEsol": 0.25, "LDA": -1.1}, "C11_C22_C33_GPa": {"r²SCAN+rVV10": [440, 360, 353], "r²SCAN": [425, 352, 342], "PBEsol": [426, 351, 343], "LDA": [455, 370, 370]}, "C23_C13_C12_GPa": {"r²SCAN+rVV10": [154, 134, 202], "r²SCAN": [147, 126, 190], "PBEsol": [153, 134, 199], "LDA": [160, 149, 218]}, "C44_C55_C66_GPa": {"r²SCAN+rVV10": [87, 97, 133], "r²SCAN": [85, 92, 120], "PBEsol": [81, 91, 130], "LDA": [86, 99, 139]}, "gap_eV": {"r²SCAN+rVV10": 4.2, "r²SCAN": 4.21, "PBEsol": 3.66, "LDA": 3.68, "HSE06": 5.35}, "lattice_constants_A": {"r²SCAN+rVV10": [5.147, 4.897, 5.167], "r²SCAN": [5.168, 4.908, 5.179], "PBEsol": [5.131, 4.887, 5.158], "LDA": [5.08, 4.854, 5.121]}, "what_explains_them_in_r²SCAN+rVV10": {"angles_deg": [91.5, 90.0, 90.0], "volume_per_cation_site_A3": 32.55, "density_g_per_cm3": 6.085, "by_element": {"Si": {"coordination": 4.6, "bond_A": 1.739, "bader_charge_e": 3.29, "mean_born_charge_e": 4.07, "shift_against_O_pm_per_MV_per_cm": -0.05, "shift_against_O_pm_per_percent_of_strain": -1.85}, "Zr": {"coordination": 6.6, "bond_A": 2.123, "bader_charge_e": 2.68, "mean_born_charge_e": 5.36, "shift_against_O_pm_per_MV_per_cm": 0.96, "shift_against_O_pm_per_percent_of_strain": -0.23}, "O": {"coordination": 3.1, "bond_A": 2.072, "bader_charge_e": -1.36, "mean_born_charge_e": -2.64}}, "mean_stress_in_the_plane_GPa": -10.8, "anions'_mean_polar_shift_A": 0.284, "effective_polar_frequency_per_cm": 325, "ions'_part_of_the_permittivity_33": {"linear": 22.5, "between fields of ±1 MV/cm": 22.5}, "with_the_ions_clamped": {"e33_C_per_m2": 0.59, "C33_GPa": 426}, "ions'_part_of_e33_C_per_m2": {"linear": -0.58, "between strains of ±0.5%": -0.58}}}, "tetragonal (P4₂/nmc)": {"orientation": "It has its fourfold axis along the film's normal.", "mean_static_permittivity": {"r²SCAN+rVV10": 28.8, "r²SCAN": 28.2, "PBEsol": 30.0, "LDA": 28.8}, "static_permittivity_normal_to_the_film": {"r²SCAN+rVV10": 19.4, "r²SCAN": 20.4, "PBEsol": 21.1, "LDA": 19.6}, "static_permittivity's_principal_values": {"r²SCAN+rVV10": [19.1, 30.1, 37.2], "r²SCAN": [19.9, 30.0, 34.8], "PBEsol": [20.4, 31.2, 38.3], "LDA": [19.3, 30.2, 37.0]}, "mean_optical_permittivity": {"r²SCAN+rVV10": 4.93, "r²SCAN": 4.9, "PBEsol": 5.37, "LDA": 5.38}, "gap_eV": {"r²SCAN+rVV10": 4.55, "r²SCAN": 4.54, "PBEsol": 4.01, "LDA": 4.02, "HSE06": 5.69}, "lattice_constants_A": {"r²SCAN+rVV10": [5.147, 4.897, 5.272], "r²SCAN": [5.168, 4.908, 5.293], "PBEsol": [5.131, 4.887, 5.258], "LDA": [5.08, 4.854, 5.197]}, "share_of_Hf_and_Zr_with_eight_bonds_of_those_that_vacancies_allow": {"r²SCAN+rVV10": 0.6, "r²SCAN": 0.53, "PBEsol": 0.6, "LDA": 0.6}, "what_explains_them_in_r²SCAN+rVV10": {"angles_deg": [86.8, 89.3, 90.0], "volume_per_cation_site_A3": 33.17, "density_g_per_cm3": 5.972, "by_element": {"Si": {"coordination": 4.0, "bond_A": 1.661, "bader_charge_e": 3.32, "mean_born_charge_e": 3.95, "shift_against_O_pm_per_MV_per_cm": 0.4}, "Zr": {"coordination": 6.4, "bond_A": 2.127, "bader_charge_e": 2.69, "mean_born_charge_e": 5.35, "shift_against_O_pm_per_MV_per_cm": 0.56}, "O": {"coordination": 3.0, "bond_A": 2.069, "bader_charge_e": -1.36, "mean_born_charge_e": -2.63}}, "mean_stress_in_the_plane_GPa": -5.5, "anions'_mean_tetragonal_shift_along_a_b_c_A": [0.0, 0.04, 0.33], "effective_polar_frequency_per_cm": 281, "ions'_part_of_the_permittivity_33": {"linear": 14.7, "between fields of ±1 MV/cm": 14.7}}}, "monoclinic (P2₁/c)": {"orientation": "It has its long axis (when stress-free) along the film's normal and its twofold axis in the film's plane.", "mean_static_permittivity": {"r²SCAN+rVV10": 18.9, "r²SCAN": 18.9, "PBEsol": 20.1, "LDA": 18.9}, "static_permittivity_normal_to_the_film": {"r²SCAN+rVV10": 16.0, "r²SCAN": 16.2, "PBEsol": 16.9, "LDA": 15.9}, "static_permittivity's_principal_values": {"r²SCAN+rVV10": [15.6, 19.9, 21.1], "r²SCAN": [15.6, 20.1, 21.0], "PBEsol": [16.8, 21.0, 22.4], "LDA": [15.8, 19.6, 21.1]}, "mean_optical_permittivity": {"r²SCAN+rVV10": 4.8, "r²SCAN": 4.78, "PBEsol": 5.25, "LDA": 5.25}, "gap_eV": {"r²SCAN+rVV10": 4.16, "r²SCAN": 4.16, "PBEsol": 3.4, "LDA": 3.35, "HSE06": 5.26}, "lattice_constants_A": {"r²SCAN+rVV10": [5.147, 4.897, 5.429], "r²SCAN": [5.168, 4.908, 5.441], "PBEsol": [5.131, 4.887, 5.395], "LDA": [5.08, 4.854, 5.352]}, "what_explains_them_in_r²SCAN+rVV10": {"angles_deg": [82.7, 90.0, 90.0], "volume_per_cation_site_A3": 33.93, "density_g_per_cm3": 5.837, "by_element": {"Si": {"coordination": 4.9, "bond_A": 1.768, "bader_charge_e": 3.3, "mean_born_charge_e": 4.37, "shift_against_O_pm_per_MV_per_cm": 0.45}, "Zr": {"coordination": 6.3, "bond_A": 2.109, "bader_charge_e": 2.67, "mean_born_charge_e": 5.26, "shift_against_O_pm_per_MV_per_cm": 0.44}, "O": {"coordination": 3.1, "bond_A": 2.071, "bader_charge_e": -1.36, "mean_born_charge_e": -2.6}}, "mean_stress_in_the_plane_GPa": -8.3, "effective_polar_frequency_per_cm": 364, "ions'_part_of_the_permittivity_33": {"linear": 11.4, "between fields of ±1 MV/cm": 11.4}}}}, "changes": {"from": "ZrO2 with Si on 6.25% of the cation sites, as a (001) film at 0% biaxial strain", "the monoclinic phase's static permittivity normal to the film, with its long axis (when stress-free) along the film's normal and its twofold axis in the film's plane": {"r²SCAN+rVV10": -1.1, "r²SCAN": -1.3, "PBEsol": -0.9, "LDA": -0.9, "methods_agree_on_the_sign": "yes"}}, "r²SCAN+rVV10_structure_of_the_polar_phase": {"cell_A": [[10.294, 0.0, 0.0], [0.0, 9.794, 0.0], [0.007, -0.276, 10.331]], "fractional_positions": {"Si": "0.9752 0.0207 0.9541; 0.7765 0.5235 0.7008", "Zr": "0.9830 0.9892 0.5082; 0.0109 0.7585 0.7572; 0.0162 0.7609 0.2506; 0.9777 0.4765 0.0043; 0.9908 0.4927 0.4970; 0.0139 0.2711 0.7489; 0.0154 0.2507 0.2525; 0.7618 0.9847 0.7555; 0.7710 0.9845 0.2446; 0.7399 0.7511 0.0029; 0.7297 0.7695 0.4970; 0.7674 0.4853 0.2570; 0.7342 0.2573 0.9998; 0.7368 0.2622 0.5084; 0.4855 0.9833 0.0024; 0.4825 0.9942 0.5037; 0.5134 0.7508 0.7465; 0.5170 0.7559 0.2507; 0.4830 0.4838 0.0092; 0.4833 0.4906 0.5043; 0.5188 0.2650 0.7574; 0.5201 0.2562 0.2557; 0.2658 0.9908 0.7585; 0.2677 0.9844 0.2552; 0.2282 0.7594 0.0069; 0.2330 0.7617 0.5054; 0.2668 0.4915 0.7561; 0.2655 0.4862 0.2509; 0.2334 0.2490 0.9978; 0.2356 0.2587 0.5013", "O": "0.8750 0.8613 0.8856; 0.8757 0.8499 0.6302; 0.8702 0.8550 0.3807; 0.8687 0.8280 0.1370; 0.9146 0.5756 0.7904; 0.8090 0.5895 0.5548; 0.9388 0.5820 0.3143; 0.8088 0.5711 0.0624; 0.8804 0.3322 0.8859; 0.8738 0.3762 0.6362; 0.8735 0.3477 0.3820; 0.8785 0.3406 0.1329; 0.9427 0.0826 0.8066; 0.8137 0.0901 0.5742; 0.9395 0.0792 0.3139; 0.8342 0.0657 0.0374; 0.6195 0.8796 0.8739; 0.6267 0.9045 0.6259; 0.6207 0.9010 0.3739; 0.6317 0.8933 0.1232; 0.6900 0.6432 0.7839; 0.5591 0.6713 0.5560; 0.6873 0.6629 0.3152; 0.5665 0.6599 0.0652; 0.6130 0.3838 0.8928; 0.6449 0.4178 0.6451; 0.6227 0.3971 0.3859; 0.6293 0.3942 0.1357; 0.6847 0.1578 0.8172; 0.5635 0.1753 0.5669; 0.6920 0.1621 0.3184; 0.5762 0.1505 0.0771; 0.3630 0.8516 0.8781; 0.3795 0.8560 0.6299; 0.3713 0.8497 0.3798; 0.3851 0.8502 0.1275; 0.4346 0.5867 0.8245; 0.3149 0.5909 0.5750; 0.4374 0.5822 0.3165; 0.3101 0.5854 0.0730; 0.3649 0.3526 0.8788; 0.3836 0.3560 0.6301; 0.3698 0.3529 0.3796; 0.3812 0.3447 0.1284; 0.4370 0.0894 0.8229; 0.3108 0.0865 0.5702; 0.4374 0.0867 0.3240; 0.3170 0.0828 0.0693; 0.1034 0.9142 0.8972; 0.1253 0.9000 0.6381; 0.1214 0.8990 0.3862; 0.1385 0.8820 0.1416; 0.1781 0.6701 0.8176; 0.0606 0.6682 0.5677; 0.1847 0.6573 0.3256; 0.0601 0.6545 0.0632; 0.1199 0.4054 0.8747; 0.1320 0.4014 0.6251; 0.1206 0.3936 0.3749; 0.1276 0.3812 0.1240; 0.1854 0.1702 0.8074; 0.0573 0.1724 0.5587; 0.1881 0.1620 0.3133; 0.0615 0.1370 0.0412"}}, "notes_on_the_results": {"doubts": ["The methods disagree widely on the polar phase's e33, in C/m²: from -0.4 to 0.32.", "In every method the tetragonal cell has distorted with the cell's own period, and only 53 to 60% of the Hf and Zr that could have eight bonds keep them. That can halve its permittivity."]}, "run_times": ["one phase's search with PET-MAD, and its r²SCAN+rVV10 relaxations in our DFT code, 6 runs (96 atoms): 314 to 563 s each on 4 vCPUs (AMD EPYC).", "one phase's r²SCAN+rVV10 relaxations in our DFT code as a clamped film, with starts and steps from PET-MAD, 3 runs (96 atoms): 233 to 307 s each on 8 vCPUs (AMD EPYC).", "r²SCAN+rVV10 relaxations and responses to fields and strains, for 3 phases, in our DFT code (96 atoms): 3,830 s on 16 vCPUs (Intel Xeon).", "the phases relaxed again in r²SCAN, in our DFT code, with steps from PET-MAD (96 atoms): 202 s on 8 vCPUs (Intel Xeon).", "r²SCAN relaxations and responses to fields and strains, for 3 phases, in our DFT code (96 atoms): 3,668 s on 16 vCPUs (Intel Xeon).", "the phases relaxed again in PBEsol, in our DFT code, with steps from PET-MAD (96 atoms): 152 s on 8 vCPUs (Intel Xeon).", "PBEsol relaxations and responses to fields and strains, for 3 phases, in our DFT code (96 atoms): 1,554 s on 16 vCPUs (AMD EPYC).", "the phases relaxed again in LDA, in our DFT code, with steps from PET-MAD (96 atoms): 166 s on 8 vCPUs (Intel Xeon).", "LDA relaxations and responses to fields and strains, for 3 phases, in our DFT code (96 atoms): 1,351 s on 16 vCPUs (AMD EPYC).", "HSE06 single points in our DFT code, with a search for lower electronic states (96 atoms): 560 s on 16 vCPUs (AMD EPYC)."]}